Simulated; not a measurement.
{"formula": "Zr2Co2Al", "space_group": "Cmmm", "property": "magnetocrystalline anisotropy and orbital moments", "method": {"name": "r²SCAN with spin–orbit coupling, in the projected form, by second variation, summed by tetrahedra", "program": "dft", "known_error": "On 20 ferromagnetic metals in our tests, given their measured structures and orders, it had the measured easy direction for 16 and the anisotropy constant within a factor of two for 10, but another order can reverse its sign. r²SCAN has no unique form for spins that can tilt. On 60 random magnets with small cells, in the DFT code but with smearing, older PAW data and coarser k-meshes, the spin–orbit part in its multicollinear form, which we trust less, differed from the projected form's by a median of 21%, and had the other sign for 6. In the projected form, second variation came within 10% of self-consistent runs for 56 of the 58 of those that had both."}, "notes": ["In the calculated order, spins are opposed in all of the Co–Co pairs at 2.61 Å and in none at 3.18 Å. The real crystal's pattern can be another.", "The anisotropy is for 0 K, and includes the dipolar energy. We haven't tested the orbital moments against measurements.", "The remaining notes are on the crystal's structure and ground state.", "r²SCAN puts the magnetic metals Cr, Fe and Co too low in energy beside many of their compounds, so one that has been made can seem unstable, most of all where that element is among its competing phases.", "r²SCAN can give a metal moments that are too large, or that the real one lacks, and can choose the wrong order."], "caution": "Some of these results are doubtful; see the notes after them.", "structure": {"cell": {"a": 4.01, "b": 13.008, "c": 3.183}, "sites": [["Zr", "4i", 0, 0.1422, 0], ["Co", "4j", 0, 0.3143, 0.5], ["Al", "2c", 0.5, 0, 0.5]], "relaxed_in": "r²SCAN", "starting_structure": "a guess, made by putting other elements into a structure that a learned potential had relaxed, and scaling its cell"}, "values": {"anisotropy_constant_MJ_per_m3": 0.057, "anisotropy_energy_meV_per_magnetic_atom": 0.015, "easy_axis": "c", "hard_axis": "a", "direction_is_clear_of_the_k_point_error": false, "orbital_moments_μB": {"spins along c": {"Zr": -0.006, "Co": 0.041}, "spins along b": {"Zr": -0.009, "Co": 0.042}}}, "ground_state": {"method": "r²SCAN", "program": "dft", "energy_above_hull_meV_per_atom": 124, "magnetic_order": "antiferromagnetic"}, "notes_on_the_results": {"notes": ["Spin–orbit coupling is added to the collinear state by second variation. In r²SCAN the spin moments within atomic spheres are Zr ±0.12, Co ±0.98 μB.", "The easiest direction comes out as c. Spins along b cost 0.0148 meV per magnetic atom more, and along a, the hardest, 0.0891. The barrier between the first two is K = 0.057 MJ/m³, to within about 0.029 from the k-points and how they are summed. K is too near its error, so which direction is easier isn't settled.", "In meV per magnetic atom, the energy along b less that along c is made of +0.0170 from spin–orbit coupling in second variation with smearing, −0.0053 from removing the smearing and +0.0031 from the dipolar fields between the atoms (without a sample's shape). Half the change in each element's spin–orbit energy is Zr −0.0348, Co +0.0502, Al +0.0006. That splits what two elements cause together equally between them, and would add up to the first part if second order were exact.", "Orbital moments are means over a site's atoms, projected on orthogonalised (Löwdin) atomic orbitals, in second variation, and positive where parallel to the atom's spin.", "The elements' parts nearly cancel, so second variation may be far off a self-consistent result.", "The dipolar part is summed over the spin density of the run without spin–orbit coupling. It leaves out each atom's field on itself, taking an atom to be all the points that lie nearest to it. With touching spheres as the atoms, it would be +0.0017 meV per magnetic atom, in place of +0.0031.", "In its projected form, r²SCAN sees the spin density only along the direction that is being tested, so a tilt of the spins away from that direction has no exchange field.", "The finest k-mesh has 2,400 points. The directions' energies are summed on it by tetrahedra, which have no smearing but converge more slowly with the k-mesh. The density, the spin and orbital moments and the elements' shares have a Gaussian smearing of 0.1 eV. The PAW data and the cutoff, of 561 eV, are the defaults of the DFT code.", "The remaining notes are on the crystal's structure and ground state.", "Started from a learned potential's guess instead, DFT relaxes the crystal into another form, with space group Cmmm and 16.61 Å³ per atom, which is 21 meV per atom lower.", "Another structure of this formula, one from OQMD in space group Immm, lies 57 meV per atom below the crystal."]}, "run_times": {"this_property": ["r²SCAN single point (10 atoms, 300 k-points, spin-polarised): 49 s on 4 vCPUs (Intel Xeon).", "NumPy and SciPy, dipolar sum over the spin density: 8 s on 4 vCPUs (Intel Xeon).", "r²SCAN single point with force-theorem magnetic anisotropy, continued from the converged state (10 atoms, 300 k-points, 2,400-point k-mesh for the non-self-consistent bands, spin-polarised): 12 min on 4 vCPUs (Intel Xeon).", "Together these used 53 vCPU-minutes."]}}